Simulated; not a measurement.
{"formula": "C2H3CuO2", "space_group": "P2_1/m", "property": "phonon spectrum", "method": {"name": "harmonic phonons by finite displacements in r²SCAN+rVV10", "program": "Our DFT code for the forces and phonopy 4.13 for the interpolation, with our own scripts for the force constants and sums", "known_error": "In our tests of r²SCAN, 11 of 136 crystals with a measured structure had an imaginary mode, and in 7 crystals whose lowest mode was at 20i to 73i cm⁻¹, VASP's lay within 9 cm⁻¹ of it."}, "notes": ["The LO–TO splitting is from Born charges and ε∞ found by perturbation theory in our DFT code with r²SCAN.", "The zone's boundary is listed only where a wave doubles the cell.", "A negative frequency is an imaginary one.", "Wavevectors q are in the reciprocal axes of the conventional cell.", "The remaining notes are on the crystal's structure and ground state.", "r²SCAN binds monovalent Cu in oxides too weakly against divalent Cu and the metal, by about 0.1 eV for each Cu atom in our test against measurement. So it makes Cu₂O unstable against CuO and Cu, though the real one is stable.", "r²SCAN+rVV10 puts Cu's and Ag's filled d levels too high, so such a compound's gap is typically 0.6 to 1.1 eV too narrow, and can close."], "caution": "Some of these results are doubtful; see the notes after them.", "structure": {"cell": {"a": 5.136, "b": 5.762, "c": 9.839, "beta": 92.63}, "sites": [["Cu", "2e", 0.0875, 0.25, 0.0405], ["Cu", "2e", 0.6618, 0.25, 0.9171], ["H", "2e", 0.4051, 0.25, 0.6259], ["H", "2e", 0.6399, 0.25, 0.4188], ["H", "4f", 0.1264, 0.0977, 0.559], ["H", "4f", 0.3811, 0.0984, 0.3287], ["C", "2e", 0.0741, 0.25, 0.7518], ["C", "2e", 0.1938, 0.25, 0.6161], ["C", "2e", 0.5088, 0.25, 0.3289], ["C", "2e", 0.6546, 0.25, 0.2008], ["O", "2e", 0.2226, 0.25, 0.8585], ["O", "2e", 0.5145, 0.25, 0.0899], ["O", "2e", 0.8277, 0.25, 0.7517], ["O", "2e", 0.9, 0.25, 0.2057]], "relaxed_in": "r²SCAN+rVV10", "starting_structure": "a measured one from the Crystallography Open Database"}, "values": {"has_imaginary_modes": null, "highest_frequency_cm-1": 3173, "optical_frequencies_at_gamma_cm-1": [-45, 12, 28, 41, 57, 59, 80, 98, 106, 108, 117, 128, 137, 146, 161, 164, 173, 177, 179, 190, 198, 208, 209, 210, 220, 254, 255, 271, 275, 282, 284, 304, 308, 326, 333, 380, 392, 547, 551, 584, 584, 592, 605, 620, 627, 694, 696, 700, 705, 949, 952, 962, 964, 1035, 1035, 1036, 1044, 1050, 1058, 1059, 1061, 1337, 1359, 1369, 1371, 1408, 1410, 1425, 1429, 1441, 1450, 1450, 1452, 1467, 1468, 1474, 1490, 1538, 1541, 1552, 1556, 3031, 3032, 3056, 3058, 3098, 3098, 3125, 3128, 3146, 3148, 3173, 3173], "frequencies_at_zone_boundary_cm-1": {"q = (1/2, 0, 0)": [-42, 16, 26, 40, 53, 70, 73, 77, 102, 104, 106, 114, 117, 120, 130, 142, 153, 169, 175, 176, 179, 181, 195, 197, 200, 210, 212, 221, 260, 264, 275, 280, 286, 296, 307, 310, 324, 336, 394, 403, 542, 547, 579, 581, 598, 601, 621, 623, 698, 698, 702, 702, 949, 953, 957, 961, 1032, 1037, 1037, 1038, 1053, 1058, 1059, 1064, 1343, 1345, 1369, 1382, 1410, 1412, 1426, 1427, 1446, 1455, 1455, 1461, 1462, 1474, 1478, 1493, 1539, 1546, 1564, 1585, 3031, 3032, 3058, 3059, 3098, 3098, 3125, 3128, 3146, 3148, 3172, 3173], "q = (0, 0, 1/2)": [-41, -12, 22, 34, 39, 41, 44, 55, 61, 62, 95, 105, 116, 133, 137, 142, 147, 149, 155, 174, 176, 178, 190, 197, 209, 210, 210, 217, 257, 260, 261, 271, 274, 280, 303, 314, 327, 332, 388, 397, 542, 544, 589, 590, 594, 604, 622, 623, 695, 699, 701, 704, 952, 954, 959, 963, 1033, 1034, 1035, 1044, 1051, 1058, 1059, 1064, 1338, 1357, 1369, 1372, 1414, 1421, 1424, 1427, 1448, 1450, 1451, 1461, 1466, 1468, 1474, 1490, 1537, 1540, 1551, 1560, 3031, 3032, 3056, 3059, 3098, 3098, 3125, 3128, 3146, 3149, 3173, 3173], "q = (1/2, 0, 1/2)": [-41, -30, 33, 43, 54, 59, 66, 81, 87, 99, 102, 112, 121, 124, 127, 141, 149, 170, 175, 176, 184, 194, 197, 198, 199, 206, 211, 220, 260, 271, 277, 278, 294, 295, 310, 311, 323, 337, 388, 396, 550, 553, 572, 576, 598, 598, 620, 627, 695, 696, 703, 707, 952, 954, 957, 958, 1032, 1037, 1037, 1038, 1053, 1059, 1059, 1064, 1344, 1344, 1369, 1378, 1416, 1419, 1421, 1422, 1446, 1455, 1456, 1462, 1462, 1474, 1479, 1493, 1539, 1545, 1566, 1581, 3031, 3032, 3059, 3059, 3098, 3098, 3125, 3128, 3146, 3148, 3172, 3173], "q = (0, 1/2, 0)": [9, 9, 39, 39, 48, 48, 52, 52, 94, 94, 119, 119, 132, 132, 163, 163, 167, 167, 176, 176, 180, 180, 190, 190, 209, 209, 223, 223, 248, 248, 271, 271, 284, 284, 290, 290, 310, 310, 385, 385, 549, 549, 584, 584, 601, 601, 624, 624, 695, 695, 702, 702, 950, 950, 963, 963, 1035, 1035, 1040, 1040, 1053, 1053, 1063, 1063, 1349, 1349, 1366, 1366, 1409, 1409, 1426, 1426, 1438, 1438, 1448, 1448, 1474, 1474, 1486, 1486, 1536, 1536, 1553, 1553, 3031, 3031, 3057, 3057, 3098, 3098, 3126, 3126, 3148, 3148, 3173, 3173], "q = (0, 1/2, 1/2)": [33, 33, 43, 43, 51, 51, 56, 56, 104, 104, 117, 117, 123, 123, 164, 164, 169, 169, 177, 177, 180, 180, 190, 190, 209, 209, 229, 229, 238, 238, 272, 272, 280, 280, 287, 287, 310, 310, 391, 391, 543, 543, 589, 589, 604, 604, 621, 621, 696, 696, 701, 701, 953, 953, 961, 961, 1033, 1033, 1041, 1041, 1055, 1055, 1064, 1064, 1349, 1349, 1364, 1364, 1414, 1414, 1422, 1422, 1440, 1440, 1448, 1448, 1474, 1474, 1485, 1485, 1533, 1533, 1555, 1555, 3031, 3031, 3057, 3057, 3098, 3098, 3126, 3126, 3148, 3148, 3173, 3173], "q = (1/2, 1/2, 0)": [41, 41, 46, 46, 71, 71, 78, 78, 106, 106, 127, 127, 139, 139, 169, 169, 173, 173, 177, 177, 195, 195, 203, 203, 206, 206, 232, 232, 242, 242, 272, 272, 286, 286, 291, 291, 312, 312, 398, 398, 544, 544, 580, 580, 602, 602, 621, 621, 699, 699, 701, 701, 951, 951, 959, 959, 1033, 1033, 1042, 1042, 1055, 1055, 1061, 1061, 1349, 1349, 1368, 1368, 1411, 1411, 1424, 1424, 1447, 1447, 1452, 1452, 1469, 1469, 1488, 1488, 1549, 1549, 1558, 1558, 3031, 3031, 3058, 3058, 3099, 3099, 3126, 3126, 3148, 3148, 3172, 3172], "q = (1/2, 1/2, 1/2)": [41, 41, 46, 46, 63, 63, 84, 84, 101, 101, 125, 125, 130, 130, 169, 169, 173, 173, 178, 178, 197, 197, 202, 202, 210, 210, 225, 225, 247, 247, 279, 279, 286, 286, 302, 302, 303, 303, 391, 391, 551, 551, 574, 574, 600, 600, 623, 623, 696, 696, 705, 705, 954, 954, 956, 956, 1033, 1033, 1042, 1042, 1055, 1055, 1061, 1061, 1350, 1350, 1366, 1366, 1418, 1418, 1419, 1419, 1447, 1447, 1451, 1451, 1468, 1468, 1489, 1489, 1549, 1549, 1558, 1558, 3031, 3031, 3058, 3058, 3099, 3099, 3126, 3126, 3148, 3148, 3172, 3172]}, "dispersion_cm-1": {"(ζ, 0, 0)": {"ζ = 0": [-45, 0, 0, 0, 12, 28, 41, 57, 59, 80, 98, 106, 108, 117, 132, 143, 146, "…", 3128, 3146, 3149, 3173, 3173], "ζ = 1/4*": [-43, 8, 23, 45, 47, 50, 62, 72, 77, 79, 104, 107, 111, 124, 127, "…", 3128, 3146, 3148, 3172, 3173], "ζ = 1/2": [-42, 16, 26, 40, 53, 70, 73, 77, 102, 104, 105, 114, 117, 120, 130, "…", 3128, 3146, 3148, 3172, 3173]}, "(0, ζ, 0)": {"ζ = 0": [-45, 0, 0, 0, 12, 28, 41, 57, 59, 81, 98, 106, 108, 118, 128, 137, 146, "…", 3128, 3146, 3149, 3173, 3173], "ζ = 1/4*": [-14, 14, 22, 33, 39, 47, 51, 56, 64, 92, 114, 115, 119, 124, 141, "…", 3127, 3147, 3149, 3173, 3173], "ζ = 1/2": [9, 9, 39, 39, 48, 48, 52, 52, 94, 94, 119, 119, 132, 132, 163, 163, 167, 167, 176, 176, 180, 180, 190, 190, 209, 209, 223, 223, 248, 248, "…", 3057, 3057, 3098, 3098, 3126, 3126, 3148, 3148, 3173, 3173]}, "(0, 0, ζ)": {"ζ = 0": [-45, 0, 0, 0, 12, 28, 41, 57, 59, 80, 98, 106, 108, 117, 129, 138, 146, "…", 3128, 3146, 3149, 3173, 3173], "ζ = 1/4*": [-43, -9, 15, 20, 30, 41, 46, 53, 58, 67, 100, 105, 113, 120, 137, "…", 3128, 3146, 3149, 3173, 3173], "ζ = 1/2": [-41, -12, 22, 34, 39, 41, 44, 55, 61, 62, 95, 105, 116, 133, 137, "…", 3128, 3146, 3149, 3173, 3173]}}, "density_of_states": {"bin_width_cm-1": 200, "percent_of_modes": [24, 17, 5, 7, 4, 8, 4, 17, 0, 0, 0, 0, 0, 0, 0, 12], "percent_imaginary": 0.6}, "mean_frequency_cm-1": null, "zero_point_energy_meV_per_atom": null, "vibrational_entropy_J_per_K_mol_atoms": null, "isochoric_heat_capacity_J_per_K_mol_atoms": null}, "ground_state": {"method": "r²SCAN+rVV10", "program": "our DFT code", "energy_above_hull_meV_per_atom": 153, "magnetic_order": "none"}, "notes_on_the_results": {"notes": ["The force constants are from frozen waves at 8 distinct wavevectors, on a superlattice that is at least 10 Å across. One more wave was calculated, where the interpolation was imaginary. One further wave was calculated apart, and the interpolation doesn't use it.", "It isn't settled whether any mode is imaginary. The lowest calculated mode is 45i cm⁻¹ at Γ. That mode's stiffness is within the calculation's noise of zero. It has 45% of its kinetic energy on C, 38% on H and 11% on O, and moves the atoms mostly along b. H moves furthest.", "The optical frequencies at Γ are without the shift of the longitudinal modes, which takes none above the highest.", "The sums over the modes don't count as values, since they need every mode to be real, which is in doubt. With every imaginary mode, which is 0.6% of all, taken as a real one of the same size, the sums over the zone give a mean frequency of 972 cm⁻¹, a zero-point energy of 180.7 meV per atom, and at 298 K an entropy of 15.2 and a heat capacity of 11.9 J/(K·mol of atoms). The lowest gap in the spectrum runs from 337 to 380 cm⁻¹.", "The dispersion's lines are in the reciprocal axes of the conventional cell, and run from Γ up to the wave that doubles the primitive cell. A point with * is interpolated, which is least sure for the lowest branches, and can make a real mode imaginary. At ζ = 0 the longitudinal modes have their shift for that direction. Here the interpolation may well make the lowest modes too soft. Only the lowest and the highest modes are listed, and … stands for the rest.", "The remaining notes are on the crystal's structure and ground state.", "Its volume ends 8% smaller and its cell's b ends 7% shorter than in the measured structure from which it began. The calculation leaves out thermal and zero-point expansion."]}, "run_times": {"this_property": ["Our DFT code, r²SCAN+rVV10 single point, 368 runs: from 10 s (32 atoms, 96 k-points) to 47 s (96 atoms, 30 k-points) on 16 vCPUs (AMD EPYC), summing to 3.2 h.", "Our DFT code, r²SCAN DFPT permittivity and Born charges with their ground state (32 atoms, 48 k-points, further k-points of its own for the field's response): 26 s on 16 vCPUs (AMD EPYC).", "phonopy, phonon spectrum and thermal properties from given force constants (32 atoms): 11 s on 4 vCPUs (AMD EPYC).", "phonopy, phonon density of states from given force constants (32 atoms): 4 s on 4 vCPUs (AMD EPYC).", "phonopy, phonon dispersion from given force constants (32 atoms): 2 s on 4 vCPUs (AMD EPYC).", "Together these used 51 vCPU-hours."]}}